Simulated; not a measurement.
{"formula": "Bi3TaO7", "space_group": "P-1", "property": "point defect", "of": {"defect": "Bi vacancy", "site": ["Bi", "2i", 0.267, 0.5361, 0.8718]}, "method": {"name": "HSE06 supercell at one k-point, with the atoms held where r²SCAN left them after a search in PBEsol, and corrected for its size", "program": "VASP 6.6.1, with our DFT code for the band gap and the permittivities, and pydefect 0.10.1 for the correction"}, "notes": ["Each charge's spin was chosen at a k-point that splits degenerate levels, and in PBEsol unless another came close there, so a higher one may be the true one. Only the nearest neighbours are listed, so longer bonds may be left out.", "In such a compound of Bi and Ta, HSE06's gap may be too wide as well as too narrow, and the levels' depths err with it.", "The remaining notes are on the crystal's structure and ground state.", "With spin–orbit coupling a gap in r²SCAN is usually too narrow, so it needn't be nearer the real one than the gap without."], "caution": "Some of these results are doubtful; see the notes after them.", "values": {"host_band_gap_eV": 3.73, "stable_charges": null, "transition_levels": [{"charges": "+1/-3", "above_valence_band_eV": null, "below_conduction_band_eV": null}]}, "structure": {"cell": {"a": 6.668, "b": 6.979, "c": 7.626, "alpha": 73.2, "beta": 88.99, "gamma": 75.71}, "sites": [["Bi", "2i", 0.2596, 0.4903, 0.3798], ["Bi", "2i", 0.267, 0.5361, 0.8718], ["Bi", "2i", 0.4866, 0.0135, 0.7562], ["Ta", "1a", 0, 0, 0], ["Ta", "1b", 0, 0, 0.5], ["O", "2i", 0.0894, 0.9333, 0.7672], ["O", "2i", 0.1055, 0.6987, 0.1249], ["O", "2i", 0.1008, 0.6979, 0.5294], ["O", "2i", 0.2748, 0.0418, 0.4347], ["O", "2i", 0.2743, 0.0522, 0.0319], ["O", "2i", 0.4734, 0.3346, 0.1298], ["O", "2i", 0.4743, 0.3807, 0.689]], "relaxed_in": "r²SCAN", "starting_structure": "a guess, made by putting other elements into another crystal's structure, and relaxing or resizing it with learned potentials"}, "ground_state": {"method": "r²SCAN", "program": "our DFT code", "energy_above_hull_meV_per_atom": 0, "magnetic_order": "none"}, "notes_on_the_results": {"notes": ["Charges from +3 to −3 were calculated, in a supercell of 66 atoms whose images lie 10.0 Å apart. There, at one mean-value k-point, away from Γ, VASP relaxed 52 defect structures with PBEsol, and then, with r²SCAN, the best at each charge that the defect held. A relaxation stops, often at its first step in the second functional, once it is predicted to gain under 4 meV more in the first or 8 meV in the second, and that gain is counted. One that runs out of steps may have up to 50 meV left. The size correction (after Kumagai and Oba) uses a static permittivity of 40 to 120 by axis. Of three sites it is on the one that is lowest at a charge of −3, by 0.44 and 1.02 eV in PBEsol. Its other charges were started only there, and on another site its levels may differ.", "VASP then ran HSE06 on six of the defect's structures and on the perfect cell, with the atoms held. Those are the states that were stable in r²SCAN or might become so, and the hybrid hasn't tested any other charge. The valence-band top is the perfect cell's highest level, moved by r²SCAN's step from its k-point to the true top, and the gap of 3.7 eV is HSE06's by our DFT code. These values leave out spin–orbit coupling, which narrows the ground state's gap by 0.37 eV.", "A charge of +3 isn't counted, since its last carriers are probably the band's own, which only so small a cell holds near the defect.", "As the Fermi level rises through the gap, the defect's charge seems to go from +3 to +1, then −3. (+3/+1) isn't settled, and came out 0.05 eV above the valence-band top and 3.68 eV below the conduction-band bottom. It takes more than one electron at once, but there the charge +2 lies 0.03 eV higher, so near that a negative U isn't shown. (+1/−3) isn't settled: at a charge of −2, the search for a trapped hole found only one that has at most a quarter of its orbital on any one atom, and whose depth this method can't give. Such a carrier can still be a small polaron that one atom shares with its neighbours. By r²SCAN or r²SCAN+rVV10, with the self-interaction taken out, most that we examined had over two thirds of their orbital on seven atoms. Whatever that state's energy, the charges −1 and −3 cross 0.59 eV above the valence-band top and 3.13 eV below the conduction-band bottom. The charge of +1 may not be stable at all, since the state at a charge of −2 may lie lower.", "Counting from the valence-band top, the study from r²SCAN's energies, in the same gap, has (+2/+1) at 0.61 eV; (+1/−3) unsettled at 0.79 eV. Not all of that study's levels are settled.", "At a charge of −3, its 4 nearest O (at first 2.14 to 2.60 Å away) move about 0.25 Å outwards. At a charge of +1, with two unpaired electrons and 96% of the atoms' spin on two O, one O atom nearby moves 1.2 Å towards the site, and then has 1 O at 1.22 Å, while one other O atom moves 1.2 Å towards the site. At a charge of +3, one O atom nearby moves 2.0 Å, into the empty site, and then has 2 O at 1.37 Å.", "At a charge of +3, HSE06 leaves a force of 1.9 eV/Å, net of any in the perfect cell, on an atom, so that state might gain up to some tenths of an eV by relaxing.", "At a charge of +1 at least one starting structure didn't settle, or rearranged the whole cell, and is left out. At a charge of −1 or above, the vacancy's holes can bond the anions around it in many ways. So further starting structures brought those anions together, or moved one towards the empty site. The most promising new structures, if any, were also relaxed in r²SCAN, and count where it finds them clearly lower. A still lower one isn't ruled out. That near the valence-band top, and at so high a charge, (+3/+1) may not lie in the gap at all, given the error of the correction for the cell's size.", "These further numbers aren't settled. By HSE06's own states, at +3, +2, +1, 0, −1 and −3, (+1/−3) lies 0.87 eV above the valence-band top.", "The remaining notes are on the crystal's structure and ground state.", "Learned potentials relaxed some other structures of this formula and put them higher, and DFT didn't calculate them, so one may still be lower.", "Without spin–orbit coupling, a wide gap in r²SCAN of an oxide of Bi is typically within about 10% of the measured edge of absorption."], "on_the_method": {"known_error": "This sort of defect wasn't checked systematically, but donors' levels deeper than 0.1 eV were 0.3 eV from measured ones on average, and anion vacancies' 0.5 eV."}}, "run_times": {"this_property": ["Our DFT code, r²SCAN single point (22 atoms, 36 k-points): 19 s on 4 vCPUs (AMD EPYC).", "Our DFT code, HSE06 single point with band energies (22 atoms, 18 k-points, bands at 5 k-points): 1.8 min on 16 vCPUs (AMD EPYC).", "Our DFT code, r²SCAN single point with band energies (22 atoms, 75 k-points, bands at 4 k-points): 15 s on 16 vCPUs (Intel Xeon).", "Our DFT code, r²SCAN DFPT Γ-point phonons, permittivity and Born charges with their ground state (22 atoms, 36 k-points, further k-points of its own for the field's response): 92 s on 16 vCPUs (AMD EPYC).", "Our DFT code, r²SCAN DFPT Γ-point phonons with their ground state (22 atoms, 120 k-points): 3.4 min on 16 vCPUs (AMD EPYC).", "pydefect, finite-size charge corrections, 73 runs: 2 to 10 s each on 4 vCPUs (Intel Xeon), summing to 3.6 min.", "Its runs, timed or not, include those on the perfect crystal, and the semilocal search for the defect's structures."]}}